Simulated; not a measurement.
{"formula": "Cs3VO(CO3)(O2)2", "space_group": "Cm", "property": "lattice thermal conductivity", "of": {"temperature_K": 600}, "method": {"name": "the phonons' Boltzmann equation with three-phonon, four-phonon and isotope scattering, and wave-like tunnelling between branches, on forces from r²SCAN", "program": "The DFT code, phono3py 4.13 and FourPhonon 1.3, with our own scripts for the force constants", "known_error": "In our tests near 300 K, some in PBEsol, crystals that were too anharmonic for this method or had imaginary modes came out at 0.3 to 4 times the measured value."}, "notes": ["An element's sites are numbered in the order in which the structure lists them.", "Wavevectors q are in the reciprocal axes of the conventional cell. After ≡ comes the shortest equivalent one.", "The remaining notes are on the crystal's structure and ground state.", "In a chromate or an alkali metal's vanadate, the gap in r²SCAN can be too wide, as four were by 15 to 23% in our tests."], "caution": "Some of these results are doubtful; see the notes after them.", "values": {"conductivity_W_per_m_K": null}, "structure": {"cell": {"a": 9.45, "b": 10.113, "c": 6.18, "beta": 123.3}, "sites": [["Cs", "2a", 0, 0, 0], ["Cs", "4b", 0.0321, 0.2808, 0.5468], ["V", "2a", 0.4038, 0, 0.9144], ["C", "2a", 0.7264, 0, 0.2418], ["O", "2a", 0.3001, 0, 0.6001], ["O", "2a", 0.634, 0, 0.3353], ["O", "2a", 0.6404, 0, 0.9857], ["O", "2a", 0.8855, 0, 0.3765], ["O", "4b", 0.2978, 0.127, -0.003], ["O", "4b", 0.4258, 0.1896, 0.9728]], "relaxed_in": "r²SCAN", "starting_structure": "a measured one from the Crystallography Open Database"}, "ground_state": {"method": "r²SCAN", "program": "dft", "energy_above_hull_meV_per_atom": 48, "magnetic_order": "none"}, "notes_on_the_results": {"notes": ["The conductivity isn't settled, since the calculation gives its phonons a mean width of 20.8% of their frequencies, counting none as over 100%, which is too wide for the method, whose limit is 8%. That width may be the method's error, since the crystal has stiff bonds, with phonons up to 1604 cm⁻¹, and where such bonds swing, as in a molecular ion, this method can overstate four-phonon scattering. Without four-phonon scattering, whose calculated rates are unsure once they are so high, the mean width would be 6.9%. The fitted force constants give no imaginary phonon.", "The solution itself came to 0.58 W/(m K), as a mean over directions. That and the figures below may be far off, and count as no values. In our tests, crystals that were too anharmonic mostly came out at 0.4 to 0.9 times their measured conductivities, but CuI at 4 times. The force constants were fitted to the forces in 142 randomly displaced supercells, with Born charges found by perturbation theory with r²SCAN.", "By direction, the solution came to 0.65 W/(m K) along a, 0.45 along b and 0.67 along c, and its principal values are 0.45, 0.62 and 0.67. The lowest lies along b.", "The heat capacity is 1.94 MJ/(m³ K). In displacements as large as classical thermal motion's, the cubic forces are 23% of the harmonic ones. The strongest bonds set that figure, which says little of a loosely held atom. Over all the modes, most of which carry little heat, the phonons' widths are on average 20.8% of their frequencies, and would be 6.9% without four-phonon scattering. Four-phonon collisions make 33% of the scattering of those that carry the heat.", "Half of the heat is carried by phonons below 26 cm⁻¹, and nine tenths below 69, in a spectrum that reaches 1604 and whose widest gap runs from 1058 to 1342. Half is carried by free paths of over 5.2 nm, in modes that hold 0.43% of the heat capacity. Half is carried by phonons that are faster than 1.6 km/s, and half by those that live longer than 2.9 ps. These medians follow whichever modes still carry the heat, so more scattering can raise them.", "By frequency, in steps of 10 cm⁻¹ from zero, the shares of the heat are 10, 26, 27, 15, 7, 3, 3, 3, 2 and 0%, with 5% above 100. By branch, counted from the lowest at each wavevector, the first 6 carry 21, 32, 27, 3, 2 and 2%, and the other 33 together 13%.", "These are the 8 modes with the largest shares of the heat on this mesh of 630 wavevectors, each with its number of equivalent wavevectors, its frequency, speed and lifetime, and their joint share: branch 2 at q = (1/7, 0, −1/9), ×2, 10 cm⁻¹, 1.8 km/s, 22 ps, 3.7%; branch 2 at q = (0, 1/5, 0), ×2, 12 cm⁻¹, 1.8 km/s, 16 ps, 3.3%; branch 3 at q = (1/7, 0, −1/9), ×2, 20 cm⁻¹, 2.9 km/s, 7.3 ps, 3.3%; branch 3 at q = (1/7, 1/5, −1/9), ×4, 29 cm⁻¹, 3.0 km/s, 3.5 ps, 3.1%; branch 3 at q = (1/7, 1/5, 0), ×4, 26 cm⁻¹, 2.9 km/s, 3.6 ps, 3.0%; branch 3 at q = (0, 1/5, 0), ×2, 20 cm⁻¹, 2.9 km/s, 5.5 ps, 2.9%; branch 3 at q = (1/7, 0, 0), ×2, 18 cm⁻¹, 2.9 km/s, 6.1 ps, 2.5%; branch 3 at q = (0, 1/5, 1/9), ×4, 33 cm⁻¹, 3.1 km/s, 2.7 ps, 2.5%. The modes nearest Γ also stand for the longer waves that the mesh misses, so their shares, and those of the lowest frequencies, depend on the mesh. The four-phonon rates are sampled at random, so the lifetime and share of a mode that is scattered mostly that way can be far off.", "It would be 20% higher without four-phonon scattering, the same with one isotope of each element, and the same by relaxation times. Tunnelling between modes gives 70% of it, or 0.41 W/(m K), which is left out of the shares of the heat above. Our own correction for the longest sound waves, which phono3py's mesh samples poorly, gives 5% of the conductivity. In grains of 100 nm, whose walls scatter every phonon, it is 0.57 W/(m K), or 98% as much. That includes 0.41 W/(m K) of tunnelling, which was calculated again with the walls' scattering added to the modes' widths. Of the heat in those grains, tunnelling aside, half is carried below 26 cm⁻¹ and nine tenths below 72, and the lowest three branches carry 78%. With tunnelling, the conductivity within such a grain is 0.64 W/(m K) along a, 0.44 along b and 0.65 along c. Tunnelling isn't calculated again for the mean values without four-phonon scattering and with one isotope of each element, but is held at 0.41 W/(m K).", "By the fitted force constants, the lowest optical mode at Γ is 47 cm⁻¹, with 86% of its kinetic energy on Cs (85% on Cs2) and 12% on O; and the lowest mode of the waves that double the cell, at the zone-boundary point q = (1, 0, 0) ≡ (0, 1, 0), is 27 cm⁻¹, with 74% of its kinetic energy on Cs (42% on Cs2 and 32% on Cs1) and 17% on O. Under 40 cm⁻¹ the fit can be off by tens of cm⁻¹, and can hide a weak instability. A mode can be low because its atoms are heavy, so these shares needn't show which atom is held most loosely.", "At 600 K its phonons are strongly damped. Heat then also shifts their frequencies, which is left out, and can change the value by a third or more. The widths and the four-phonon share may be too high, and the conductivity too low, since the crystal has stiff bonds, with phonons up to 1604 cm⁻¹, and where such bonds swing, as in a molecular ion, this method can overstate four-phonon scattering.", "A separate calculation of its harmonic spectrum, by frozen waves, found no imaginary mode at its own wavevectors."]}, "run_times": {"this_property": ["Drawing of randomly displaced supercells: 3 s on 4 vCPUs (AMD EPYC).", "r²SCAN single point, 86 runs: from 13 s (39 atoms, 4 k-points) to 28 s (39 atoms, 2×2×2 k-mesh) on 4 vCPUs (AMD EPYC), summing to 28 min.", "r²SCAN single point, 60 runs: from 5 s (65 atoms, 4 k-points) to 16 s (52 atoms, 2×2×2 k-mesh) on 16 vCPUs (AMD EPYC), summing to 9.9 min.", "r²SCAN DFPT permittivity and Born charges with their ground state (13 atoms, 75 k-points, further k-points of its own for the field's response): 16 s on 16 vCPUs (AMD EPYC).", "phono3py and FourPhonon, phonon Boltzmann transport with three-phonon scattering and randomly sampled four-phonon processes, after a fit of force constants to given forces (13 atoms, 630 three-phonon q-points): 9.4 min on 16 vCPUs (AMD EPYC).", "Together these used 7.1 vCPU-hours."]}}